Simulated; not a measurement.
{"formula": "La2(SeO3)3", "space_group": "Pnma", "property": "orbital make-up of the electronic states", "method": {"name": "r²SCAN, with Löwdin's projections of the states", "program": "our DFT code", "known_error": "In our tests on 61 crystals, our DFT code and VASP agreed within 0.05 eV on a centre and 1 point on a share nine times in ten, but another choice of orbitals often changes a share by 10 to 60% of itself, and typically moves a centre by 0.1 eV, or by 0.3 for an early metal's d and 0.7 for a metal's p."}, "notes": ["Our DFT code projects the states on free atoms' orbitals, made orthogonal by Löwdin's method, and our own script averages over energy, so counts and shares are approximate.", "A shell's centre is the mean energy of the middle 80% of its filled states, over all its element's atoms, and its marks are the means around their 10% and 90% points. Its count includes its share of the bonds, so a formally empty shell has one too.", "What a shell has below the lowest energy that is counted, as in the 2s bands of N, O and F, is left out, so its count can be short.", "Energies are from the valence-band top, and states are counted down to −12 eV. A shell may have gaps between its marks, so its centre is a mean and needn't be a level. Weight in a distant band can pull a mark far out, and the centre too.", "The shares of the highest filled and the lowest empty state are means over any states that are degenerate with them. Those within 0.3 eV can differ, since a flatter band nearby can outweigh that state.", "The rest of the states lies in shells that aren't named, such as most elements' outer s, or in no orbital, as between the atoms. Most metals' empty p shells aren't projected on, so their neighbours' counts and shares take in part of that weight.", "The d shell of La is wide enough to take in part of the neighbours' states, so its weight in the filled states can be too high.", "The f shell of La is empty in the free atom, so its count is mixed in from other states, and its weight in the filled states depends much on the projection.", "r²SCAN puts the empty f levels of La too low, so their share of the lowest empty states can be too high.", "These states are calculated without spin–orbit coupling, which would split Se 4p.", "The remaining notes are on the crystal's structure and ground state.", "The gap in r²SCAN is typically 20 to 30% too narrow, by our tests."], "caution": "The crystal's structure or ground state is in some doubt; see the notes after the results.", "values": {"filled_shells": {"La 5d": {"electrons_per_atom": 1.1, "centre_eV": -3.31, "lower_mark_eV": -6.3, "upper_mark_eV": -1.2}, "La 4f": {"electrons_per_atom": 0.2, "centre_eV": -2.27, "lower_mark_eV": -5.4, "upper_mark_eV": -0.8}, "Se 4p": {"electrons_per_atom": 2.1, "centre_eV": -4.84, "lower_mark_eV": -6.3, "upper_mark_eV": -1.3}, "O 2p": {"electrons_per_atom": 4.8, "centre_eV": -2.59, "lower_mark_eV": -5.7, "upper_mark_eV": -0.8}}, "shares_within_0.3_eV_of_the_valence_band_top_percent": {"O 2p": 76, "Se 4p": 10, "La 5d": 2, "La 4f": 1, "the rest": 12}, "shares_within_0.3_eV_of_the_conduction_band_bottom_percent": {"Se 4p": 40, "O 2p": 17, "La 4f": 14, "La 5d": 13, "the rest": 16}, "shares_of_the_highest_filled_state_percent": {"O 2p": 75, "Se 4p": 12, "La 5d": 1, "the rest": 12}, "shares_of_the_lowest_empty_state_percent": {"Se 4p": 40, "La 5d": 19, "O 2p": 14, "La 4f": 10, "the rest": 17}}, "structure": {"cell": {"a": 8.476, "b": 14.327, "c": 7.1}, "sites": [["La", "8d", 0.1987, 0.0639, 0.1813], ["Se", "4c", 0.4572, 0.25, 0.408], ["Se", "8d", 0.0478, 0.1245, 0.68], ["O", "4c", 0.1565, 0.25, 0.0682], ["O", "8d", 0.0572, 0.6557, 0.7618], ["O", "8d", 0.0745, 0.0403, 0.8508], ["O", "8d", 0.1149, 0.575, 0.413], ["O", "8d", 0.2004, 0.0974, 0.534]], "relaxed_in": "r²SCAN", "starting_structure": "a measured one from the Crystallography Open Database"}, "ground_state": {"method": "r²SCAN", "program": "our DFT code", "energy_above_hull_meV_per_atom": 0, "magnetic_order": "none"}, "notes_on_the_results": {"notes": ["The remaining notes are on the crystal's structure and ground state.", "Learned potentials relaxed some other structures of this formula and put them higher, and DFT didn't calculate them, so one may still be lower."]}, "run_times": {"this_property": ["Our DFT code, r²SCAN single point with density of states (56 atoms, 36 k-points, 224-point k-mesh for the density of states): 2.8 min on 16 vCPUs (AMD EPYC)."]}}